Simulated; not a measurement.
{"formula": "MgHf2Ti3N6", "space_group": "C2/m", "property": "Bader charges", "method": {"name": "r²SCAN, with Bader's analysis of the density", "program": "our DFT code", "known_error": "In our tests on over 100 crystals, our DFT code's and VASP's mean charges of an element differed by 0.01 e in the median, and by about 0.3 e at most, in perchlorates, where our DFT code's match a calculation with all the electrons."}, "notes": ["Sites are numbered by element in the order of the structure's list, and are given only where an element's atoms differ by 0.05 e or more.", "A Bader charge is not an oxidation state: in a salt it's usually smaller, and in an alloy it also counts how the atoms share the space.", "Our own script averages the atoms' charges, and gives any maximum of the density on a bond between two like atoms of a non-metal or metalloid to those atoms.", "Electrons between the atoms, as in an electride, count as an atom's unless the density has a maximum there.", "The values leave out spin–orbit coupling."], "values": {"mean_charges_e": {"Mg": 1.72, "Hf": 2.17, "Ti": 1.84, "N": -1.93}, "charges_of_unlike_sites_e": {"Ti1": 1.79, "Ti2": 1.87}, "mean_basin_volumes_Å3": {"Mg": 4.5, "Hf": 10.4, "Ti": 8.0, "N": 12.4}}, "structure": {"cell": {"a": 13.444, "b": 3.08, "c": 6.158, "beta": 103.48}, "sites": [["Mg", "2a", 0, 0, 0], ["Hf", "4i", 0.3377, 0, 0.6726], ["Ti", "2c", 0, 0, 0.5], ["Ti", "4i", 0.3405, 0, 0.1743], ["N", "4i", 0.1657, 0, 0.588], ["N", "4i", 0.1678, 0, 0.0755], ["N", "4i", 0.4977, 0, 0.2522]], "relaxed_in": "r²SCAN", "starting_structure": "a calculated one from the Alexandria database"}, "ground_state": {"method": "r²SCAN", "program": "our DFT code", "energy_above_hull_meV_per_atom": 41, "magnetic_order": "none"}, "run_times": {"this_property": ["Our DFT code, r²SCAN single point with Bader charges (12 atoms, 756 k-points): 16 s on 16 vCPUs (AMD EPYC)."]}}